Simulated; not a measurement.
{"material": "WB", "structure_type": "space group I4_1/amd", "space_group": "I4_1/amd (141)", "method": "Plane-wave PAW DFT, on a perfect, fully ordered crystal. r²SCAN, PBEsol and RPBE each relaxed it at 0 K within its space group, and searched its primitive cell for a lower electronic or magnetic state. Each keeps its own lattice. The main method is r²SCAN, whose lattice and moments any further method takes, with no such search. Spin–orbit coupling is left out unless it's named. Each film or square line is a flawless single crystal at 295 K, with the bulk's bands, and with walls that are assumed to scatter every electron diffusely. Grain boundaries, liners, surface states and confinement are left out, so the narrowest widths only show that model's limit. It's solved in the relaxation-time approximation, in which each state takes the transport time of the nearest patch of the Fermi surface in the bulk's full Boltzmann solution for scattering by phonons. A mean is over 192 evenly spread orientations, as for long grains in series.", "lab_check": "This model passed its lab check on elemental metals' films. With diffuse faces the main method differed from 16 measured rises in resistivity of thin single-crystal films, of 6 elemental metals and nearly all from one laboratory, by 39% on average (12 too low), where our limit for passing is 50%, and gave about half of the one magnet's. It differed from 12 less certain values by a factor of 1.5 on average. An earlier study of this model missed a stricter limit on more films. Lines are unchecked. No compound has a firm check.", "conventional_cell_by_method": {"r²SCAN": {"a_A": 3.1287, "c_A": 16.8977}, "PBEsol": {"a_A": 3.1196, "c_A": 16.8646}, "RPBE": {"a_A": 3.1558, "c_A": 17.0566}}, "primitive_cell_in_r²SCAN": {"vectors_A": [[-1.5644, 1.5644, 8.4488], [1.5644, -1.5644, 8.4488], [1.5644, 1.5644, -8.4488]], "fractional_sites": [["W", 0.1969, 0.1969, 0.0], ["W", 0.9469, 0.4469, 0.5], ["W", 0.5531, 0.0531, 0.5], ["W", 0.8031, 0.8031, 0.0], ["B", 0.3438, 0.3438, 0.0], ["B", 0.0938, 0.5938, 0.5], ["B", 0.4062, 0.9062, 0.5], ["B", 0.6562, 0.6562, 0.0]]}, "largest_difference_from_a_fuller_solution_on_the_Cartesian_axes_at_5_to_20_nm_percent": {"r²SCAN": 2.0, "PBEsol": 1.9, "RPBE": 2.0, "r²SCAN with spin–orbit coupling": 2.0}, "widths_nm": [2, 3, 4, 5, 7, 10, 15, 20, 30, 50], "mean_resistivity_uohm_cm": {"r²SCAN": {"bulk": 15.1, "film": [39.7, 32.2, 28.2, 25.7, 22.7, 20.3, 18.5, 17.6, 16.7, 16.0], "line": [68.9, 51.1, 42.1, 36.6, 30.3, 25.6, 21.9, 20.0, 18.3, 16.9]}, "PBEsol": {"bulk": 15.5, "film": [39.9, 32.4, 28.4, 25.9, 23.0, 20.7, 18.8, 17.9, 17.0, 16.4], "line": [68.5, 51.0, 42.1, 36.7, 30.5, 25.8, 22.2, 20.4, 18.6, 17.3]}, "RPBE": {"bulk": 17.4, "film": [42.8, 35.0, 30.8, 28.2, 25.1, 22.7, 20.8, 19.9, 19.0, 18.3], "line": [72.0, 53.9, 44.7, 39.2, 32.8, 28.0, 24.2, 22.4, 20.6, 19.3]}, "r²SCAN with spin–orbit coupling": {"bulk": 16.6, "film": [42.5, 34.6, 30.4, 27.7, 24.6, 22.1, 20.2, 19.2, 18.3, 17.6], "line": [72.7, 54.2, 44.8, 39.1, 32.5, 27.6, 23.7, 21.8, 20.0, 18.5]}}, "least_and_most_of_the_orientations_tried_in_r²SCAN_uohm_cm": {"film": {"5 nm": [19.8, 33.5], "10 nm": [16.5, 26.2], "20 nm": [14.8, 22.3]}, "line": {"5 nm": [27.0, 48.7], "10 nm": [20.1, 33.2], "20 nm": [16.5, 25.6]}}, "by_top_face_in_r²SCAN_uohm_cm": {"(001), with the current along [100]": {"film": {"5 nm": 20.1, "10 nm": 16.8, "20 nm": 14.9}, "line": {"5 nm": 31.5, "10 nm": 22.3, "20 nm": 17.5}}, "(001), with the current at right angles to [100]": {"film": {"5 nm": 20.1, "10 nm": 16.8, "20 nm": 14.9}, "line": {"5 nm": 31.6, "10 nm": 22.3, "20 nm": 17.5}}, "(100), with the current along [010]": {"film": {"5 nm": 24.3, "10 nm": 18.8, "20 nm": 15.9}, "line": {"5 nm": 31.6, "10 nm": 22.3, "20 nm": 17.5}}, "(100), with the current at right angles to [010]": {"film": {"5 nm": 33.5, "10 nm": 26.2, "20 nm": 22.3}, "line": {"5 nm": 48.7, "10 nm": 33.2, "20 nm": 25.6}}, "(110), with the current along [1-10]": {"film": {"5 nm": 19.8, "10 nm": 16.5, "20 nm": 14.8}, "line": {"5 nm": 27.0, "10 nm": 20.1, "20 nm": 16.5}}, "(110), with the current at right angles to [1-10]": {"film": {"5 nm": 32.7, "10 nm": 25.8, "20 nm": 22.1}, "line": {"5 nm": 48.7, "10 nm": 33.2, "20 nm": 25.6}}, "(101), with the current along [010]": {"film": {"5 nm": 24.3, "10 nm": 18.8, "20 nm": 15.8}, "line": {"5 nm": 31.6, "10 nm": 22.3, "20 nm": 17.6}}, "(101), with the current at right angles to [010]": {"film": {"5 nm": 33.3, "10 nm": 25.9, "20 nm": 22.1}, "line": {"5 nm": 48.0, "10 nm": 32.9, "20 nm": 25.4}}, "(111), with the current along [1-10]": {"film": {"5 nm": 19.9, "10 nm": 16.6, "20 nm": 14.8}, "line": {"5 nm": 27.1, "10 nm": 20.1, "20 nm": 16.5}}, "(111), with the current at right angles to [1-10]": {"film": {"5 nm": 32.6, "10 nm": 25.7, "20 nm": 22.0}, "line": {"5 nm": 48.3, "10 nm": 33.0, "20 nm": 25.4}}}, "mean_resistivity_of_a_10_nm_line": {"range_across_methods_as_percent_of_their_mean": 9.0, "over_copper's_in_the_same_functional": {"r²SCAN": 3.15, "PBEsol": 3.22, "RPBE": 3.22, "r²SCAN with spin–orbit coupling": 3.39}}, "mean_resistivity_of_a_5_nm_line": {"range_across_methods_as_percent_of_their_mean": 6.8, "over_copper's_in_the_same_functional": {"r²SCAN": 2.52, "PBEsol": 2.56, "RPBE": 2.54, "r²SCAN with spin–orbit coupling": 2.69}}, "run_times": ["r²SCAN relaxation of the crystal, with a search for lower electronic states, in the DFT code (8 atoms): 356 s on 32 vCPUs (AMD EPYC).", "PBEsol relaxation of the crystal, with a search for lower electronic states, in the DFT code (8 atoms): 422 s on 32 vCPUs (Intel Xeon).", "relaxation of the crystal, with no result as it ran out of memory: 612 s on 32 vCPUs (AMD EPYC 9755).", "RPBE relaxation of the crystal, with a search for lower electronic states, in the DFT code (8 atoms): 47 s on one H100.", "r²SCAN phonons and phonon-limited resistivity, in the DFT code (8 atoms): 10,900 s on 32 vCPUs (Intel Xeon).", "PBEsol phonons and phonon-limited resistivity, in the DFT code (8 atoms): 3,680 s on 32 vCPUs (AMD EPYC).", "RPBE phonons and phonon-limited resistivity, in the DFT code (8 atoms): 210 s on one H100.", "phonons and phonon-limited resistivity in the DFT code, with no result as it passed its time limit: 43,204 s on 32 vCPUs (Intel Xeon).", "r²SCAN with spin–orbit coupling phonons and phonon-limited resistivity, in the DFT code (8 atoms): 3,547 s on one H100."]}